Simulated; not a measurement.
{"formula": "Ca3Fe3N5", "space_group": "P-1", "property": "electric field gradients and quadrupole couplings", "method": {"name": "r²SCAN", "program": "dft", "known_error": "In our tests on 74 crystals, none a known magnet or with a U, 83 quadrupole couplings lay typically 10% from the measured ones, but small ones can be far off, and in four salts with nearly degenerate d orbitals Fe's Mössbauer splittings were mostly 1.6 to 3 times too large."}, "notes": ["The gradients are for atoms at rest. Vzz is the tensor's principal value of largest size. A coupling is the size of eQVzz/h, for the isotope's tabulated quadrupole moment Q (Stone, IAEA, INDC(NDS)-0833, 2021). A site's number counts its element's sites in the structure's order.", "The gradients are those of the magnetic state, whose order, uneven filling of the orbitals or slight distortion can give a site a gradient or an asymmetry that the structure's symmetry forbids. Where it makes a site's atoms differ, the largest is given. An NQR line leaves out the hyperfine field of that order, which would split it.", "The remaining notes are on the crystal's structure and ground state.", "r²SCAN can choose the wrong magnetic order, or give one to a crystal that really has none."], "caution": "Some of these results are doubtful; see the notes after them.", "structure": {"cell": {"a": 5.647, "b": 6.917, "c": 8.356, "alpha": 107.87, "beta": 106.69, "gamma": 94.9}, "sites": [["Ca", "2i", 0.1556, 0.1637, 0.1985], ["Ca", "2i", 0.1719, 0.372, 0.8873], ["Ca", "2i", 0.3051, 0.9173, 0.6029], ["Fe", "2i", 0.1972, 0.4478, 0.5696], ["Fe", "2i", 0.3874, 0.6289, 0.291], ["Fe", "2i", 0.4073, 0.825, 0.975], ["N", "2i", 0.1099, 0.5681, 0.3793], ["N", "2i", 0.245, 0.7331, 0.1099], ["N", "2i", 0.2525, 0.027, 0.8899], ["N", "2i", 0.327, 0.1994, 0.5066], ["N", "2i", 0.4747, 0.6038, 0.7936]], "relaxed_in": "r²SCAN", "starting_structure": "a calculated one from the Materials Project"}, "values": {"sites": {"Ca1": {"Vzz_1e21_V_per_m2": 4.76, "asymmetry": 0.73, "isotope": "43Ca", "quadrupole_coupling_size_MHz": 4.69, "highest_NQR_line_MHz": 0.949}, "Ca2": {"Vzz_1e21_V_per_m2": 2.52, "asymmetry": 0.77, "isotope": "43Ca", "quadrupole_coupling_size_MHz": 2.48, "highest_NQR_line_MHz": 0.498}, "Ca3": {"Vzz_1e21_V_per_m2": 5.43, "asymmetry": 0.21, "isotope": "43Ca", "quadrupole_coupling_size_MHz": 5.36, "highest_NQR_line_MHz": 1.14}, "Fe1": {"Vzz_1e21_V_per_m2": -4.54, "asymmetry": 0.61}, "Fe2": {"Vzz_1e21_V_per_m2": -3.56, "asymmetry": 0.74}, "Fe3": {"Vzz_1e21_V_per_m2": 4.0, "asymmetry": 0.88}, "N1": {"Vzz_1e21_V_per_m2": -1.29, "asymmetry": 0.2, "Vzz_axis": "at 75° to its shortest bond (to Fe)", "isotope": "14N", "quadrupole_coupling_size_MHz": 0.64, "highest_NQR_line_MHz": 0.512}, "N2": {"Vzz_1e21_V_per_m2": -1.05, "asymmetry": 0.5, "Vzz_axis": "at 22° to its shortest bond (to Fe)", "isotope": "14N", "quadrupole_coupling_size_MHz": 0.521, "highest_NQR_line_MHz": 0.456}, "N3": {"Vzz_1e21_V_per_m2": -1.46, "asymmetry": 0.57, "Vzz_axis": "at 89° to its shortest bond (to Fe)", "isotope": "14N", "quadrupole_coupling_size_MHz": 0.721, "highest_NQR_line_MHz": 0.643}, "N4": {"Vzz_1e21_V_per_m2": -2.23, "asymmetry": 0.69, "Vzz_axis": "at 54° to its shortest bond (to Fe)", "isotope": "14N", "quadrupole_coupling_size_MHz": 1.1, "highest_NQR_line_MHz": 1.01}, "N5": {"Vzz_1e21_V_per_m2": 1.12, "asymmetry": 0.81, "Vzz_axis": "at 54° to its shortest bond (to Fe)", "isotope": "14N", "quadrupole_coupling_size_MHz": 0.555, "highest_NQR_line_MHz": 0.529}}}, "ground_state": {"method": "r²SCAN", "program": "dft", "energy_above_hull_meV_per_atom": 0, "magnetic_order": "antiferromagnetic"}, "notes_on_the_results": {"notes": ["By Löwdin's projections, N1's p orbital along the axis of Vzz holds 1.51 electrons, and the two across it 1.45 each on average; N3's p orbital along the axis of Vzz holds 1.50 electrons, and the two across it 1.43 each on average; N4's p orbital along the axis of Vzz holds 1.51 electrons, and the two across it 1.43 each on average. These counts move charge from anions to cations, so they compare only between sites with like neighbours, and to about 0.03 electron. In our tests an imbalance of under 0.2 electron followed the gradient poorly.", "Where the asymmetry is near 1, Vzz's sign and axis say little.", "The remaining notes are on the crystal's structure and ground state.", "Without a U, the gap in r²SCAN of a compound with moments on an open d shell can be several times too narrow."]}, "run_times": {"this_property": ["r²SCAN single point with electric field gradients (44 atoms, 80 k-points, spin-polarised): 78 s on 16 vCPUs (AMD EPYC).", "r²SCAN single point (44 atoms, 80 k-points, spin-polarised): 1.9 min on 16 vCPUs (AMD EPYC).", "Together these used 52 vCPU-minutes."]}}